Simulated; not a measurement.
{"formula": "SrTiGe2O7", "space_group": "C2", "property": "Pockels effect", "method": {"name": "r²SCAN perturbation theory for χ⁽²⁾, the Raman tensors, the Born charges and the vibrations at Γ, in a clamped cell at 0 K and at low optical frequency", "program": "The DFT code, with our own scripts for combining those by Veithen, Gonze and Ghosez's formula", "known_error": "In our tests on ten bulk crystals with gaps over 1.5 eV in r²SCAN, a main entry was typically 16% from the measured one and 0.6 to 1.3 times it, but three or four times off against films of AlN and GaN, and other entries were rougher."}, "notes": ["r is in Voigt's notation, with x along a, y along b and z normal to both. Symmetry gives the entries that aren't listed, and all change sign in the inverted crystal.", "Each largest value is over all polarisations of the light and directions of the field. The field's sense, which isn't given, is the one that makes r positive, and its parts' signs follow that.", "A field E changes the refractive index n by −n³rE/2.", "The electrons' and the ions' parts are given for the six largest entries only.", "The remaining notes are on the crystal's structure and ground state.", "In a wide-gap oxide of Ti, V, Nb, Ta, Mo or W, the gap in r²SCAN is typically 0 to 15% below the measured edge of absorption, by our tests."], "structure": {"cell": {"a": 7.033, "b": 8.495, "c": 4.776, "beta": 98.83}, "sites": [["Sr", "2a", 0, 0, 0], ["Ti", "2a", 0, 0.5842, 0], ["Ge", "4c", 0.2214, 0.2637, 0.4328], ["O", "2b", 0, 0.1758, 0.5], ["O", "4c", 0.1222, 0.7705, 0.2539], ["O", "4c", 0.166, 0.4348, 0.2293], ["O", "4c", 0.2027, 0.6168, 0.7837]], "relaxed_in": "r²SCAN", "starting_structure": "a calculated one from the Alexandria database"}, "values": {"largest_r_pm_per_V": 7.01, "largest_n3r_pm_per_V": 53.7, "largest_n3r_over_the_permittivity_along_the_field_pm_per_V": 3.76, "of_the_largest_r": {"light_polarised": "at θ = 40° from z and φ = 115° from x", "field": "at θ = 52° from z and φ = 116° from x", "electrons_part_pm_per_V": 1.3, "ions_part_pm_per_V": 5.71, "clamped_permittivity_along_the_field": 15.8, "vibrations_that_give_most": [{"frequency_cm-1": 289, "part_pm_per_V": 1.55, "kinetic_energy": "46% on O, 42% on Ti and 10% on Ge"}, {"frequency_cm-1": 274, "part_pm_per_V": 0.96, "kinetic_energy": "60% on O, 20% on Ge and 17% on Ti"}, {"frequency_cm-1": 76, "part_pm_per_V": 0.76, "kinetic_energy": "60% on Sr and 27% on O"}]}, "of_the_largest_n3r_over_the_permittivity": {"light_polarised": "at θ = 29° from z and φ = 139° from x", "field": "at θ = 77° from z and φ = 96° from x", "refractive_index": 1.972, "r_pm_per_V": 6.42, "electrons_part_pm_per_V": 1.21, "ions_part_pm_per_V": 5.21, "clamped_permittivity_along_the_field": 13.1, "vibrations_that_give_most": [{"frequency_cm-1": 289, "part_pm_per_V": 2.16, "kinetic_energy": "46% on O, 42% on Ti and 10% on Ge"}, {"frequency_cm-1": 211, "part_pm_per_V": 1.02, "kinetic_energy": "62% on O, 17% on Ge and 12% on Sr"}]}, "r_pm_per_V": {"r32": -5.32, "r43": -4.39, "r22": -2.7, "r41": 2.59, "r12": -2.03, "r52": 1.88, "r63": 1.3, "r61": -0.25}, "electrons_parts_pm_per_V": {"r32": -0.77, "r43": -0.77, "r22": 0.22, "r41": 0.78, "r12": 0.03, "r52": 0.77}, "ions_parts_pm_per_V": {"r32": -4.55, "r43": -3.62, "r22": -2.92, "r41": 1.81, "r12": -2.06, "r52": 1.12}, "refractive_indices_for_light_polarised": {"along b": 1.966, "at θ = 35° from z and φ = 180° from x": 1.97, "at θ = 55° from z and φ = 0° from x": 2.015}}, "ground_state": {"method": "r²SCAN", "program": "dft", "energy_above_hull_meV_per_atom": 56, "magnetic_order": "none"}, "notes_on_the_results": {"notes": ["The electrons' response keeps r²SCAN's own gap, which is about 3.5 eV on its k-mesh, though a mesh can miss the band edges. The cell is clamped, as above its acoustic resonances, so the part that a piezoelectric strain adds is left out.", "The product n³r is largest for about the same light and field as r."]}, "run_times": {"this_property": ["r²SCAN DFPT Raman tensors and χ⁽²⁾ with their ground state (11 atoms, 36 k-points, 4×4×4 k-mesh for the density and further k-points of its own for the field's response): 97 s on 16 vCPUs (Intel Xeon).", "r²SCAN DFPT Γ-point phonons, permittivity and Born charges with their ground state (11 atoms, 75 k-points, further k-points of its own for the field's response): 17 s on 16 vCPUs (AMD EPYC).", "Together these used 30 vCPU-minutes."]}}